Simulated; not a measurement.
{"formula": "AgGaGeTe4", "space_group": "I-4", "property": "relaxed structure and formation energy", "method": {"name": "r²SCAN+rVV10", "program": "dft", "known_error": "On compounds with a large volume per atom in our tests, it missed measured formation enthalpies by 0.06 eV per atom and volumes by 1.7% on average. Its competing phases and elements may have used one too. Put on one zero, their energies agreed within 0.13 meV per atom in nine of ten, but about one magnetic run in fifty ended in another state."}, "notes": ["A learned potential took the relaxation's first steps, and DFT finished it. No distortion of lower symmetry was looked for, except any that an order of spins or orbitals brings, so the crystal may be unstable against one.", "The values with spin–orbit coupling rest on a further run, with no atom moved. All the others leave it out.", "The hull is built from a list of measured and predicted phases of these elements, in the same method. Most of those were relaxed by a learned potential and then loosely by DFT, which in a few left the potential's cell as it was.", "In our tests the cohesive energies of 22 transition metals missed by 0.4 eV per atom on average, and a compound carries its elements' errors in proportion.", "Our list of phases has no other structure of this formula, so none was compared.", "r²SCAN+rVV10 puts Cu's and Ag's filled d levels too high, so such a compound's gap is typically 0.6 to 1.1 eV too narrow, and can close.", "With spin–orbit coupling a gap in r²SCAN+rVV10 is usually too narrow, so it needn't be nearer the real one than the gap without."], "values": {"formation_energy_eV_per_atom": -0.203, "energy_above_hull_meV_per_atom": 0, "cohesive_energy_eV_per_atom": 3.1, "band_gap_eV": 0.73, "gap_is_direct": false, "least_direct_gap_eV": 1.17, "density_g_per_cm3": 5.86, "volume_Å3_per_atom": 30.77, "magnetic_order": "none", "formation_energy_with_spin_orbit_eV_per_atom": -0.198, "band_gap_with_spin_orbit_eV": 0.5, "least_direct_gap_with_spin_orbit_eV": 0.9, "dimensions_of_bonding": 3, "is_polar": false, "nearest_neighbours_Å": {"Ge–Te": 2.61, "Ga–Te": 2.64, "Ag–Te": 2.77}, "neighbours": {"Ag": "4 Te at 2.77 Å [AgTe₄ tetrahedron]", "Ga": "4 Te at 2.64 Å [GaTe₄ tetrahedron, angles 104 to 121°]", "Ge": "4 Te at 2.61 Å [GeTe₄ tetrahedron, angles 104 to 112°]", "Te": "1 Ge at 2.61 Å, 1 Ga at 2.64 Å and 1 Ag at 2.77 Å"}, "lowest_mixture_of_other_formulas": [{"formula": "AgGaTe2", "space_group": "I-42d", "share_of_atoms": 0.571, "formation_energy_eV_per_atom": -0.301, "structure_is_from": "the Materials Project"}, {"formula": "GeTe", "space_group": "R-3m", "share_of_atoms": 0.286, "formation_energy_eV_per_atom": -0.069, "structure_is_from": "Alexandria"}, {"formula": "Te", "share_of_atoms": 0.143}], "energy_above_that_mixture_meV_per_atom": -11}, "structure": {"cell": {"a": 6.094, "c": 11.597}, "sites": [["Ag", "2a", 0, 0, 0], ["Ga", "2c", 0, 0.5, 0.25], ["Ge", "2b", 0, 0, 0.5], ["Te", "8g", 0.2214, 0.2551, 0.6379]], "relaxed_in": "r²SCAN+rVV10", "before_relaxation": {"source": "a calculated one, made by putting other elements into a structure from the Materials Project or the Crystallography Open Database and relaxing it with the learned potential PET-OMat", "space_group": "I-4", "cell": {"a": 6.265, "c": 11.553}, "sites": [["Ag", "2a", 0, 0, 0], ["Ga", "2c", 0, 0.5, 0.25], ["Ge", "2b", 0, 0, 0.5], ["Te", "8g", 0.2242, 0.2518, 0.6381]]}}, "notes_on_the_results": {"notes": ["Through its 4 Te, Ag shares corners with 4 Ga and 4 Ge. Through its 4 Te, Ga shares corners with 4 Ag and 4 Ge. Through its 4 Te, Ge shares corners with 4 Ag and 4 Ga.", "The formation energy is relative to fcc Ag, α-Ga, diamond Ge and trigonal Te.", "No moments survive from a start with parallel spins.", "The band gap is indirect, from Γ to the zone-boundary point k = (0, 0, 1). The least direct gap lies at Γ. Here k is in the reciprocal axes of the conventional cell."]}, "run_times": {"relaxation_and_ground_state": ["r²SCAN+rVV10 single point, 4 runs (7 atoms): from 9 s (4×4×4 k-mesh) to 21 s (200 k-points) on 4 vCPUs (AMD EPYC), summing to 64 s.", "r²SCAN+rVV10 relaxation (7 atoms, 5×5×5 k-mesh, 6 steps): 7 s on 16 vCPUs (AMD EPYC).", "r²SCAN+rVV10 single point with band energies (7 atoms, 5×5×5 k-mesh, bands at 97 k-points): 13 s on 16 vCPUs (AMD EPYC).", "r²SCAN+rVV10 single point with band energies (7 atoms, 5×5×5 k-mesh, bands at 6 k-points): 16 s on 4 vCPUs (AMD EPYC).", "r²SCAN+rVV10+SOC single point with band energies, 2 runs (7 atoms, 4×4×4 k-mesh): 10 s (bands at 9 k-points) and 13 s (with a search for the band edges over many further k-points) on 16 vCPUs (AMD EPYC).", "Together these used 17 vCPU-minutes."]}}